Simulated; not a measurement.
{"formula": "FrSeH", "space_group": "I4/m", "property": "relaxed structure and formation energy", "method": {"name": "r²SCAN+rVV10", "program": "dft", "known_error": "On compounds with a large volume per atom in our tests, it missed measured formation enthalpies by 0.06 eV per atom and volumes by 1.7% on average."}, "notes": ["A learned potential took the relaxation's first steps, and DFT finished it. No distortion of lower symmetry was looked for, except any that an order of spins or orbitals brings, so the crystal may be unstable against one.", "The values with spin–orbit coupling rest on a further run, with no atom moved. All the others leave it out.", "The hull is built from a list of measured and predicted phases of these elements, in the same method. Most of those were relaxed by a learned potential and then loosely by DFT, which in a few left the potential's cell as it was.", "The formation energy leaves out zero-point energy, which matters with so much hydrogen.", "A label such as Fr1 counts that element's sites, in the structure's order.", "Our list of phases has no other structure of this formula, so none was compared.", "Nearly all the compounds of Fr from which the hull is built are copies of like elements' compounds, so a missing competing phase is likelier than usual.", "Francium has no stable isotope, so this crystal is radioactive.", "The gap in r²SCAN+rVV10 is typically 20 to 30% too narrow, by our tests.", "With spin–orbit coupling a gap in r²SCAN+rVV10 is usually too narrow, so it needn't be nearer the real one than the gap without."], "values": {"formation_energy_eV_per_atom": -0.847, "energy_above_hull_meV_per_atom": 0, "band_gap_eV": 3.28, "gap_is_direct": true, "least_direct_gap_eV": 3.28, "density_g_per_cm3": 5.74, "volume_Å3_per_atom": 29.2, "magnetic_order": "none", "formation_energy_with_spin_orbit_eV_per_atom": -0.848, "band_gap_with_spin_orbit_eV": 3.13, "least_direct_gap_with_spin_orbit_eV": 3.13, "dimensions_of_bonding": 3, "is_polar": false, "nearest_neighbours_Å": {"H–Se": 1.48, "Fr–Se": 3.8}, "neighbours": {"Fr1": "8 Se (4 at 3.83 and 4 at 3.88 Å) [FrSe₈ cube]", "Fr2": "8 Se (4 at 3.80 and 4 at 3.91 Å) [FrSe₈ cube]", "H": "1 Se at 1.48 Å, facing 1 Se at 2.81 Å (Se–H···Se 178°)", "Se": "1 H at 1.48 Å and 8 Fr at 3.80 to 3.91 Å"}, "lowest_mixture_of_other_formulas": [{"formula": "Fr2Se2", "space_group": "Pbam", "share_of_atoms": 0.667, "formation_energy_eV_per_atom": -1.098, "structure_is_by_analogy": true}, {"formula": "H2", "space_group": "I4/mmm", "share_of_atoms": 0.333, "formation_energy_eV_per_atom": -0.004, "structure_is_from": "the Materials Project"}], "energy_above_that_mixture_meV_per_atom": -113}, "structure": {"cell": {"a": 8.568, "c": 9.547}, "sites": [["Fr", "4d", 0, 0.5, 0.25], ["Fr", "4e", 0, 0, 0.2408], ["H", "8h", 0.2542, 0.4199, 0], ["Se", "8h", 0.247, 0.7475, 0]], "relaxed_in": "r²SCAN+rVV10", "before_relaxation": {"source": "a guess, made by putting other elements into another crystal's structure, with its cell estimated from like compounds, by learned potentials and a fit to DFT's volumes", "space_group": "I4/m", "cell": {"a": 8.788, "c": 9.647}, "sites": [["Fr", "4d", 0, 0.5, 0.25], ["Fr", "4e", 0, 0, 0.247], ["H", "8h", 0.2495, 0.4111, 0], ["Se", "8h", 0.24, 0.7496, 0]]}}, "notes_on_the_results": {"notes": ["The formation energy is relative to bcc Fr (a calculated form, as the solid has never been made), H₂ molecules and trigonal Se.", "The relaxed crystal is itself among the listed phases, one built by analogy with a form of CsHS.", "No moments survive from a start with parallel spins.", "The band gap is direct, at Γ."]}, "run_times": {"relaxation_and_ground_state": ["The learned potential PET-MAD, first guess at the structure, which DFT may not use (12 atoms): 15 s on 4 vCPUs (Intel Xeon).", "r²SCAN+rVV10 single point, 3 runs (12 atoms): from 28 s (16 k-points) to 47 s (3×3×3 k-mesh, spin-polarised) on 4 vCPUs (Intel Xeon), summing to 2.0 min.", "r²SCAN+rVV10 relaxation (12 atoms, 3×3×3 k-mesh, 4 steps): 60 s on 4 vCPUs (Intel Xeon).", "r²SCAN+rVV10 single point with band energies (12 atoms, 3×3×3 k-mesh, bands at 44 k-points): 15 s on 16 vCPUs (Intel Xeon).", "r²SCAN+rVV10 single point with band energies (12 atoms, 3×3×3 k-mesh, bands at 3 k-points): 29 s on 4 vCPUs (Intel Xeon).", "r²SCAN+rVV10+SOC single point with band energies, 2 runs (12 atoms, 16 k-points): 40 s (bands at 10 k-points) and 82 s (with a search for the band edges over many further k-points) on 16 vCPUs.", "Together these used 51 vCPU-minutes."]}}